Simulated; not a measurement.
{"formula": "Mg2NiZn2", "space_group": "C2/c", "property": "Bader charges", "method": {"name": "r²SCAN, with Bader's analysis of the density", "program": "our DFT code", "known_error": "In our tests on over 100 crystals, our DFT code's and VASP's mean charges of an element differed by 0.01 e in the median, and by about 0.3 e at most, in perchlorates, where our DFT code's match a calculation with all the electrons."}, "notes": ["A Bader charge is not an oxidation state: in a salt it's usually smaller, and in an alloy it also counts how the atoms share the space.", "Our own script averages the atoms' charges, and gives any maximum of the density on a bond between two like atoms of a non-metal or metalloid to those atoms.", "Electrons between the atoms, as in an electride, count as an atom's unless the density has a maximum there."], "values": {"mean_charges_e": {"Mg": 1.55, "Ni": -1.34, "Zn": -0.88}, "mean_basin_volumes_Å3": {"Mg": 6.4, "Ni": 22.9, "Zn": 21.6}}, "structure": {"cell": {"a": 8.969, "b": 5.266, "c": 6.968, "beta": 106.36}, "sites": [["Mg", "8f", 0.1558, 0.1165, 0.1398], ["Ni", "4e", 0, 0.7051, 0.25], ["Zn", "8f", 0.1206, 0.3737, 0.4848]], "relaxed_in": "r²SCAN", "starting_structure": "a calculated one from the Alexandria database"}, "ground_state": {"method": "r²SCAN", "program": "our DFT code", "energy_above_hull_meV_per_atom": 99, "magnetic_order": "none"}, "run_times": {"this_property": ["Our DFT code, r²SCAN single point with Bader charges (10 atoms, 576 k-points): 14 s on 16 vCPUs (AMD EPYC)."]}}